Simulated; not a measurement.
{"material": "A free film of monoclinic (P2₁/c) Hf0.5Zr0.5O2 with (011) faces, 8 layers of cations thick, at -3% biaxial strain, bare", "series": ["A free film of monoclinic (P2₁/c) Hf0.5Zr0.5O2 with (011) faces, 8 layers of cations thick, bare. What changes is the strain.", "A free film of a compound in the phase monoclinic (P2₁/c) with (011) faces, 8 layers of cations thick, at -3% biaxial strain, bare. What changes is the compound.", "A free film of Hf0.5Zr0.5O2 with faces that come from the fluorite cube's {110}, 8 layers of cations thick, at -3% biaxial strain, bare. What changes is the phase and its face."], "method": "Plane-wave PAW DFT in VASP 6.6.1, with static nuclei and a 600 eV cutoff, on a neutral periodic film of Zr8Hf8O32 with 14 Å of vacuum and a dipole correction. It was cut from the crystal's r²SCAN+rVV10 structure (indexed on a cell of 5.107, 5.209 and 5.268 Å at 90.0°, 99.2° and 90.0°), with a face of 4.954 × 7.186 Å at 83.5°. Hf and Zr fill alternate planes, which cross the film. Energies are on a 3×1 k-mesh that is shifted off Γ. Levels are on a 2×2 one with Γ, which can miss a band's edge, and so are HSE06's energies, as differences from r²SCAN+rVV10's. One-shot HSE06 is HSE06's energy and levels on r²SCAN+rVV10's orbitals, without self-consistency. There is no vibrational energy, substrate or electrode. The learned potential PET-MAD, with an electrostatic term of ours, relaxed 464 arrangements of a face on 1 cut between the layers of cations, with the inside held, and then 10 whole films. It also relaxed 6 starts made from the forms that like films take at another thickness or strain, in a smaller cell or in a like compound, or from its own with Hf and Zr exchanged. With steps from PET-MAD, r²SCAN+rVV10 relaxed 1 structure. No larger cell was searched, and no other phase unless this film or a like one fell into it. Every atom was free, with no symmetry. The other functionals' values are single points on that structure and on its crystal's. Quantum ESPRESSO's are from its version 7.5, on PseudoDojo's norm-conserving files at 90 Ry. By our own marks, a film keeps its phase if at most a twentieth of its middle layers' bonds break, as few are new, and as vectors they lie within 0.42 Å of the crystal's on average. A bond that moves by over 1.2 Å counts as broken.", "known_errors": ["r²SCAN+rVV10's bare surface energies, as means over Wulff shapes, against 17 measured on oxides, nearly all by calorimetry on powders: 28% off on average (our mark is 25%), and 7 are too large in size; the changes between them are 79% off (mark 50%), and 37 of 49 go the right way. This missed our marks. The measurements disagree too: monoclinic ZrO2 has 3.45 J/m² by its heat of solution (Radha et al., 2009), and 1.93 by that of adsorbing water (Drazin and Castro, 2015).", "r²SCAN+rVV10's shifts of the outer atoms, against 18 from diffraction on TiO2, Al2O3, MgO and ZnO: 64% off on average (our mark is 40%), and 12 are too large in size; 16 of 18 have the right sign. This missed our marks.", "The crystals' ionisation energies in HSE06, one-shot or self-consistent, against 9 from photoemission on oxides and GaN: 7% off on average (our mark is 10%), and 3 are too large in size; the changes between them are 71% off (mark 50%), and 24 of 27 go the right way. This missed our marks.", "A search with twice the effort, from another seed, found a lower form, by over 0.02 J/m², in 0 of 40 bare films that keep their phase. The largest gain was 0.00 J/m², or 0% of their mean surface energy.", "The records give the forms so found, but a film with no such start may have missed as much.", "In PBEsol, Quantum ESPRESSO's energies for each area differ from VASP's by 1.1% on average, in 82 of our bare films.", "On average over the 306 of our bare Hf0.5Zr0.5O2 films that had both, one-shot HSE06 differs from self-consistent HSE06 by 0.2% in the energy for each area, +0.05 eV (+0.6%) in the ionisation energy and +0.13 eV (+2.4%) in the gap."], "thickness_at_the_crystal's_density_nm": 1.5, "r²SCAN+rVV10_phase": "Of the 78 bonds that its middle has as cut, it has broken 0, and it has made 0 new. As vectors they lie 0.09 Å from the crystal's. The coordination there is 6.7. So it keeps its phase.", "energies": {"about": "The film's energy over that of its crystal under the same strain, for the area of its two faces, so it's their mean.", "surface_energy_J_per_m2": {"r²SCAN+rVV10": 1.874, "r²SCAN": 1.627, "PBEsol": 1.535, "LDA": 1.811, "one-shot HSE06": 1.517, "HSE06": 1.515, "PBEsol in Quantum ESPRESSO": 1.551, "spread_as_percent_of_the_main_value": 19}, "the_compound's_usual_phase": "monoclinic (P2₁/c)", "the_film's_energy_over_that_phase's_crystal_meV_per_cation": {"r²SCAN+rVV10": 583.4, "r²SCAN": 530.0, "PBEsol": 485.8, "LDA": 529.9, "one-shot HSE06": 494.8, "HSE06": 494.6}, "its_own_crystal's_part_of_that_meV_per_cation": {"r²SCAN+rVV10": 66.3, "r²SCAN": 81.1, "PBEsol": 62.0, "LDA": 30.2, "one-shot HSE06": 76.1, "HSE06": 76.6}}, "r²SCAN+rVV10_stress": {"about": "The film's stress beyond its crystal's, as the mean of its two faces. It's positive where a face would shrink, and x is along the cell's first axis.", "surface_stress_N_per_m": {"xx": 1.01, "yy": 6.35, "xy": 1.09}, "the_crystal's_own_GPa": {"xx": -9.73, "yy": -11.67, "xy": 1.64}}, "levels_eV": {"the_top's_vacuum_over_the_bottom's": {"r²SCAN+rVV10": -0.09, "r²SCAN": -0.09, "PBEsol": -0.08, "LDA": -0.08, "HSE06": -0.1}, "about_the_edges": "Against the vacuum beside each face. The film's own edges are its last filled and first empty levels, wherever in the film they lie. The crystal's edges are those of the bulk, placed by the mean potential at the middle layers' cations, so they leave out surface states and confinement.", "the_film's_own_edges": {"r²SCAN+rVV10": {"top": {"ionisation_energy": 7.19, "electron_affinity": 2.86}, "bottom": {"ionisation_energy": 7.28, "electron_affinity": 2.95}, "gap": 4.33}, "one-shot HSE06": {"top": {"ionisation_energy": 7.97, "electron_affinity": 2.42}, "bottom": {"ionisation_energy": 8.06, "electron_affinity": 2.51}, "gap": 5.55}, "HSE06": {"top": {"ionisation_energy": 7.93, "electron_affinity": 2.49}, "bottom": {"ionisation_energy": 8.03, "electron_affinity": 2.58}, "gap": 5.45}}, "the_crystal's_edges": {"r²SCAN+rVV10": {"top": {"ionisation_energy": 7.53, "electron_affinity": 2.99}, "bottom": {"ionisation_energy": 7.62, "electron_affinity": 3.08}, "gap": 4.54}, "one-shot HSE06": {"top": {"ionisation_energy": 8.26, "electron_affinity": 2.55}, "bottom": {"ionisation_energy": 8.35, "electron_affinity": 2.64}, "gap": 5.72}, "HSE06": {"top": {"ionisation_energy": 8.25, "electron_affinity": 2.61}, "bottom": {"ionisation_energy": 8.35, "electron_affinity": 2.71}, "gap": 5.64}}}, "r²SCAN+rVV10_structure": {"about": "Coordinations are Hoppe's effective ones, with their weighted bond lengths. An anion's charge is Bader's, with its hydrogens'. A face's anions are those down to 1.2 Å under its outer layer of cations.", "space_group_within_0.05_A": "P1", "its_cut_leaves_two_like_faces": true, "the_crystal": {"coordination": 6.7, "bond_A": 2.117, "bader_charge_e": 2.65, "anions": ["4 O on 3 cations at 2.08 Å, -1.31 e", "4 O on 4 cations at 2.17 Å, -1.35 e"]}, "layers_of_cations_from_the_top": {"coordination": [5.0, 6.1, 6.7, 6.7, 6.7, 6.7, 6.1, 5.1], "bond_A": [2.055, 2.105, 2.122, 2.118, 2.118, 2.122, 2.103, 2.06], "bader_charge_e": [2.57, 2.62, 2.66, 2.65, 2.65, 2.66, 2.62, 2.58]}, "spacings_between_them_A": [1.505, 2.145, 1.63, 2.143, 1.634, 2.15, 1.496], "their_changes_from_the_crystal's_percent": [-6.7, -0.1, 1.1, -0.1, 1.3, 0.2, -7.2], "each_face's_anions_and_any_foreign_ones_inside": {"top": ["2 O on 2 cations at 1.99 Å, -1.24 e", "3 O on 3 cations at 2.11 Å, -1.32 e"], "bottom": ["2 O on 2 cations at 1.98 Å, -1.23 e", "3 O on 3 cations at 2.12 Å, -1.32 e"]}, "cell_A": [[4.954, 0.0, 0.0], [0.817, 7.14, 0.0], [0.0, 0.0, 28.6]], "fractional_positions": {"O": "0.8137 0.2273 0.7552; 0.3121 0.5654 0.7371; 0.8239 0.7424 0.7315; 0.2980 0.9651 0.7092; 0.5341 0.2562 0.6805; 0.9922 0.4475 0.6673; 0.8898 0.9660 0.6607; 0.5258 0.6303 0.6552; 0.3794 0.0487 0.6051; 0.0274 0.7012 0.6041; 0.9191 0.2203 0.5974; 0.4006 0.4127 0.5734; 0.5856 0.7309 0.5596; 0.0662 0.9352 0.5331; 0.9509 0.4488 0.5305; 0.6017 0.0966 0.5228; 0.4446 0.5410 0.4767; 0.1010 0.1896 0.4710; 0.9840 0.7068 0.4672; 0.4705 0.9046 0.4407; 0.6557 0.2231 0.4270; 0.1309 0.4218 0.4031; 0.0245 0.9370 0.3971; 0.6658 0.5894 0.3945; 0.5225 0.0068 0.3447; 0.1638 0.6697 0.3401; 0.0590 0.1956 0.3326; 0.5222 0.3769 0.3199; 0.7602 0.6653 0.2907; 0.2339 0.8976 0.2688; 0.7404 0.0683 0.2628; 0.2437 0.4044 0.2448", "Zr": "0.6793 0.4757 0.7231; 0.1800 0.1781 0.6589; 0.7661 0.9507 0.5877; 0.2327 0.6551 0.5338; 0.8280 0.4408 0.4591; 0.3109 0.1412 0.3987; 0.8995 0.9284 0.3191; 0.3717 0.6195 0.2776", "Hf": "0.6813 0.0157 0.7217; 0.1525 0.7100 0.6806; 0.7417 0.4988 0.6018; 0.2226 0.1988 0.5418; 0.8195 0.9851 0.4666; 0.2835 0.6891 0.4128; 0.8716 0.4628 0.3419; 0.3746 0.1625 0.2789"}}, "run_times": ["a search of the faces with the learned potential PET-MAD, 2 runs (48 atoms): 208 to 230 s each on 16 vCPUs (AMD EPYC, Intel Xeon).", "relaxations with the learned potential PET-MAD, 2 runs (48 atoms): 44 to 50 s each on 8 vCPUs (AMD EPYC).", "a film's PBEsol single point in Quantum ESPRESSO (48 atoms): 631 s on 16 vCPUs (AMD EPYC).", "a crystal's PBEsol single point in Quantum ESPRESSO, 2 runs (12 atoms): 51 to 61 s each on 8 vCPUs (AMD EPYC, Intel Xeon)."]}